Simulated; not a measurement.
{"formula": "Sr2NiWO6", "space_group": "C2/m", "property": "band gap", "method": {"name": "HSE06, without phonons or spin–orbit coupling, but for the values that name the coupling", "program": "dft", "known_error": "In our tests on 44 magnetic insulators of 3d metals, HSE06 missed the measured gap, mostly an edge of absorption, by 0.7 eV on average, and was usually too wide."}, "notes": ["Whether the gap is direct is judged in the zone of the magnetic cell, which is twice as large as the crystal's primitive cell and folds its bands.", "Excitations within a partly filled d shell can absorb light far below this gap.", "That is with the moments along c, and is only an estimate, since a magnet's band edges may be other states in the two methods.", "The remaining notes are on the crystal's structure and ground state.", "r²SCAN+U can choose the wrong magnetic order, or give one to a crystal that really has none."], "values": {"band_gap_eV": 4.43, "gap_type": "indirect, but nearly direct", "least_direct_gap_eV": 4.44, "band_gap_with_spin_orbit_eV": 4.38, "sizes_of_the_largest_moments_within_atomic_spheres_μB": {"Ni": 1.73}}, "measured": ["The measured optical gap is 3.17 eV, from a Tauc plot for direct transitions, at room temperature, by diffuse reflectance, on a powder, for the crystal whose published structure has space group I4/m (Mohamed Saadon et al., Scientific Reports, 2023).", "A measured optical gap includes the effect of vibrations, which usually narrow it, by as much as 1 eV in the widest gaps. The exciton's binding lowers it too, and only some calculations include that. It can lie above a calculated one where the gap is indirect or forbidden, or where it is read from a Tauc plot, which depends on the kind of transition that is assumed.", "Measured on Sr2NiWO6 (I4/m): band gap 3.3 eV (powder, UV-vis diffuse reflectance).", "Measured on Sr2NiWO6 (I4/m): band gap 3.17 eV (powder, diffuse reflectance).", "Measured on Sr2NiWO6 (tetragonal B-site ordered double perovskite, I4/m): ordered moment 1.9 μB (for Ni, 1.5 K, neutron powder diffraction).", "Measured on Sr2NiWO6 (I4/m): ordered moment 1.9 μB (for Ni, give or take 0.2, at 1.5 K, by neutron diffraction, on a powder)."], "structure": {"cell": {"a": 9.658, "b": 5.571, "c": 5.615, "beta": 125.49}, "sites": [["Sr", "4i", 0.2506, 0, 0.7481], ["Ni", "2a", 0, 0, 0], ["W", "2d", 0, 0.5, 0.5], ["O", "4i", 0.2592, 0, 0.2081], ["O", "8j", 0.0267, 0.258, 0.2868]], "relaxed_in": "r²SCAN+U (U = 2.4 eV on Ni and 3 eV on W)", "starting_structure": "a calculated one from the Alexandria database"}, "ground_state": {"method": "r²SCAN+U", "program": "dft", "energy_above_hull_meV_per_atom": 0, "band_gap_eV": 3.57, "band_gap_with_spin_orbit_eV": 3.52, "magnetic_order": "antiferromagnetic"}, "notes_on_the_results": {"notes": ["The gap with spin–orbit coupling is HSE06's, less the 0.05 eV that the coupling takes from the gap in r²SCAN+U on this structure."]}, "run_times": {"this_property": ["HSE06 single point with band energies (20 atoms, 24 k-points, bands at 3 k-points, spin-polarised): 46 s on 16 vCPUs (AMD EPYC)."]}}